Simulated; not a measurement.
{"formula": "Ca2Al2Hf2O9", "space_group": "Pbcn", "property": "point defect", "of": {"defect": "N on O's site", "site": ["O", "4c", 0, 0.4816, 0.25]}, "method": {"name": "HSE06 supercell at one k-point, with the atoms held where r²SCAN left them after a search in PBEsol, and corrected for its size", "program": "VASP 6.6.1, with our DFT code for the band gap and the permittivities, and pydefect 0.10.1 for the correction"}, "notes": ["VASP then ran HSE06 on three of the defect's structures and on the perfect cell, with the atoms held. Those are the states that were stable in r²SCAN or might become so, and the hybrid hasn't tested any other charge. The valence-band top is the perfect cell's highest level, moved by r²SCAN's step from its k-point to the true top, and the gap of 6.8 eV is HSE06's by our DFT code. These values leave out spin–orbit coupling, which hardly changes the ground state's gap.", "Each charge's spin was chosen at a k-point that splits degenerate levels, and in PBEsol unless another came close there, so a higher one may be the true one. Only the nearest neighbours are listed, so longer bonds may be left out.", "The remaining notes are on the crystal's structure and ground state.", "The gap in r²SCAN is typically 20 to 30% too narrow, by our tests."], "caution": "Some of these results are doubtful; see the notes after them.", "values": {"host_band_gap_eV": 6.84, "stable_charges": [1, 0, -1], "transition_levels": [{"charges": "+1/0", "above_valence_band_eV": 1.59, "below_conduction_band_eV": 5.25}, {"charges": "0/-1", "above_valence_band_eV": 2.5, "below_conduction_band_eV": 4.34}]}, "structure": {"cell": {"a": 9.074, "b": 5.53, "c": 14.904}, "sites": [["Ca", "8d", 0.0643, 0.1392, 0.1442], ["Al", "8d", 0.1586, 0.3073, 0.528], ["Hf", "8d", 0.1537, 0.3587, 0.8326], ["O", "4c", 0, 0.4816, 0.25], ["O", "8d", 0.0125, 0.2318, 0.9266], ["O", "8d", 0.1636, 0.3108, 0.4095], ["O", "8d", 0.1645, 0.0309, 0.7724], ["O", "8d", 0.2279, 0.4227, 0.0723]], "relaxed_in": "r²SCAN", "starting_structure": "a guess, made by putting other elements into another crystal's structure, and relaxing or resizing it with learned potentials"}, "ground_state": {"method": "r²SCAN", "program": "our DFT code", "energy_above_hull_meV_per_atom": 0, "magnetic_order": "none"}, "notes_on_the_results": {"notes": ["Charges from +1 to −1 were calculated, in a supercell of 120 atoms whose images lie 10.6 Å apart. There, at one mean-value k-point, away from Γ, VASP relaxed twelve defect structures with PBEsol, and then, with r²SCAN, the best at each charge that the defect held. A relaxation stops, often at its first step in the second functional, once it is predicted to gain under 4 meV more in the first or 8 meV in the second, and that gain is counted. One that runs out of steps may have up to 50 meV left. The size correction (after Kumagai and Oba) uses a static permittivity of 10.1 to 13.8 by axis. Of three sites it is on the one that is lowest at a charge of −1, by 0.36 and 0.59 eV in PBEsol. Its other charges were started only there, and on another site its levels may differ. Of the five sites that O has, only three were calculated.", "As the Fermi level rises through the gap, the defect's charge goes from +1 to 0, then −1. (+1/0) lies 1.59 eV above the valence-band top and 5.25 eV below the conduction-band bottom. (0/−1) lies 2.50 eV above the valence-band top and 4.34 eV below the conduction-band bottom.", "Counting from the valence-band top, the study from r²SCAN's energies, in the same gap, has (+1/0) at 1.55 eV; (0/−1) at 2.49 eV.", "At a charge of −1, it has 2 Hf at 2.00 Å and 1 Ca at 2.46 Å, where O had 2 Hf at 2.06 Å and 1 Ca at 2.53 Å. At a charge of 0, with one unpaired electron and 81% of the atoms' spin on one N, it has 2 Hf at 2.12 Å and 2 Ca at 2.56 Å, where O had 2 Hf at 2.06 Å and 2 Ca at 2.53 Å. At a charge of +1, with two unpaired electrons and 81% of the atoms' spin on one N, it has 2 Hf at 2.26 Å, where O had 2 Hf at 2.06 Å.", "HSE06 often makes so wide a gap too narrow, by a few tenths of an eV or, in the widest, by over 2 eV, so levels may lie further from one edge or both than is given, and one just inside the true gap may be missed."], "on_the_method": {"known_error": "Only two deep acceptors' levels were checked, which were 0.06 and 0.13 eV deeper than measured."}}, "run_times": {"this_property": ["Our DFT code, HSE06 single point with band energies (60 atoms, 8 k-points, bands at 2 k-points): 2.5 min on 32 vCPUs (AMD EPYC).", "Our DFT code, r²SCAN single point with band energies (60 atoms, 30 k-points, bands at 4 k-points): 24 s on 16 vCPUs (Intel Xeon).", "Our DFT code, r²SCAN DFPT Γ-point phonons, permittivity and Born charges with their ground state (60 atoms, 12 k-points, further k-points of its own for the field's response): 6.5 min on 16 vCPUs (Intel Xeon).", "pydefect, finite-size charge corrections, 13 runs: 2 to 3 s each on 4 vCPUs, summing to 31 s.", "Its runs, timed or not, include those on the perfect crystal, and the semilocal search for the defect's structures."]}}